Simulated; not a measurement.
{"formula": "MgZnSe2", "space_group": "Pmn2_1", "property": "point defect", "of": {"defect": "Li on Mg's site"}, "method": {"name": "HSE06 supercell at one k-point, with the atoms held where r²SCAN+rVV10 left them after a search in PBEsol, and corrected for its size", "program": "VASP 6.6.1, with our DFT code for the band gap and the permittivities, and pydefect 0.10.1 for the correction", "known_error": "Only two deep acceptors' levels were checked, which were 0.06 and 0.13 eV deeper than measured; it binds localised holes less deeply than our study in r²SCAN, by up to 2 eV in the widest gaps."}, "notes": ["Charges from +3 to −1 were calculated, in a supercell of 48 atoms whose images lie 9.8 Å apart. There, at one mean-value k-point, away from Γ, VASP relaxed 14 defect structures with PBEsol, and then, with r²SCAN+rVV10, the best at each charge that the defect held. A relaxation stops, often at its first step in the second functional, once it is predicted to gain under 4 meV more in the first or 8 meV in the second, and that gain is counted. One that runs out of steps may have up to 50 meV left. The size correction (after Kumagai and Oba) uses a static permittivity of 7.6 to 8.2 by axis.", "Only the nearest neighbours are listed, so longer bonds may be left out.", "The remaining notes are on the crystal's structure and ground state.", "The gap in r²SCAN+rVV10 is typically 20 to 30% too narrow, by our tests."], "caution": "Some of these results are doubtful; see the notes after them.", "values": {"host_band_gap_eV": 3.01, "stable_charges": [0, -1], "further_charges_may_be_stable": true, "transition_levels": [{"charges": "0/-1", "above_valence_band_eV": null, "below_conduction_band_eV": null}]}, "structure": {"cell": {"a": 4.079, "b": 7.131, "c": 6.657}, "sites": [["Mg", "2a", 0, 0.0864, 0], ["Zn", "2a", 0, 0.4209, 0.499], ["Se", "2a", 0, 0.0958, 0.6168], ["Se", "2a", 0, 0.4262, 0.129]], "relaxed_in": "r²SCAN+rVV10", "starting_structure": "a calculated one from the Alexandria database"}, "ground_state": {"method": "r²SCAN+rVV10", "program": "our DFT code", "energy_above_hull_meV_per_atom": 27, "magnetic_order": "none"}, "notes_on_the_results": {"notes": ["VASP then ran HSE06 on three of the defect's structures and on the perfect cell, with the atoms held. Those are the states that were stable in r²SCAN or might become so, and the hybrid hasn't tested any other charge. The valence-band top is the perfect cell's highest level, moved by r²SCAN's step from its k-point to the true top, and the gap of 3.0 eV is HSE06's by our DFT code.", "As the Fermi level rises through the gap, the defect's charge goes from 0 to −1. (0/−1) isn't settled: at a charge of 0, the study in r²SCAN, with self-interaction taken out, traps its hole, and the hybrid binds it less than that study does, and by under 0.6 eV if at all, on a structure from that study. It isn't known whether the defect can turn positive.", "Counting from the valence-band top, the study from r²SCAN+rVV10's energies, in the same gap, has (0/−1) at 0.57 eV. That study's energy at a charge of 0 isn't plain r²SCAN's, whose self-interaction tends to spread a carrier. The trapped hole's energy is taken from its orbital, as calculated in the same structure without that carrier.", "At a charge of −1, it has 4 Se at 2.48 to 2.51 Å, where Mg had 4 Se at 2.54 to 2.57 Å.", "With self-interaction taken out, the study in r²SCAN traps a hole 0.57 eV from the valence-band top, at a charge of 0. Methods can differ by half an eV or more on such a carrier, even on one structure.", "These further numbers aren't settled. A state at a charge of 0 isn't counted, since a carrier is bound less than in r²SCAN with its self-interaction taken out. If it is counted, then by HSE06's own states, at 0 and −1, (0/−1) lies 0.27 eV above the valence-band top. The energy of so spread a hole depends on the cell. At its one k-point, the perfect crystal's highest filled level lies 0.17 eV below the valence-band top, and the hole gains up to 0.11 eV by exchange with itself.", "No starting structure put a second hole into the first one's distortion, so a state with two may lie lower than any here, which would deepen its level or add one.", "HSE06 often makes so wide a gap too narrow, by a few tenths of an eV or, in the widest, by over 2 eV, so levels may lie further from one edge or both than is given, and one just inside the true gap may be missed.", "Another form of this crystal is 3 meV per atom lower, so this one may be unstable to a distortion that this supercell can't hold."]}, "run_times": {"this_property": ["Our DFT code, r²SCAN single point, 2 runs (8 atoms): 9 s (54 k-points) and 15 s (192 k-points) on 4 vCPUs (AMD EPYC).", "Our DFT code, r²SCAN single point with band energies, 3 runs (8 atoms): from 8 s (54 k-points, bands at 4 k-points) to 15 s (108 k-points, bands at 4 k-points) on 4 vCPUs (AMD EPYC), summing to 37 s.", "Our DFT code, HSE06 single point (8 atoms, 54 k-points): 28 s on 16 vCPUs (AMD EPYC).", "Our DFT code, r²SCAN DFPT Γ-point phonons, permittivity and Born charges with their ground state (8 atoms, 90 k-points, further k-points of its own for the field's response): 63 s on 16 vCPUs (AMD EPYC).", "pydefect, finite-size charge corrections, 21 runs: 1 to 3 s each on 4 vCPUs (AMD EPYC), summing to 46 s.", "Its runs, timed or not, include those on the perfect crystal, and the semilocal search for the defect's structures."]}}